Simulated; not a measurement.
{"formula": "Ca3SbO6", "space_group": "C2/m", "property": "Mössbauer parameters", "of": {"nucleus": "121Sb"}, "method": {"name": "r²SCAN", "program": "dft", "known_error": "In our tests its isomer shifts missed 16 measured ones by 0.5 mm/s on average, and its quadrupole couplings missed 83 measured ones of various elements, three of them Sb's, by 10% in the median."}, "notes": ["The parameters are for atoms at rest. Velocities are for the γ ray of 37.13 keV. The coupling is eQVzz, for the ground level's tabulated quadrupole moment Q of −543 mb (Stone, IAEA, INDC(NDS)-0833, 2021).", "The hyperfine field rests on the calculated magnetic order, leaves out its orbital and dipolar parts, and isn't given as a value. At Sb in Pd₂MnSb it was 15% too large (Phys. Rev. C 13, OSTI 7362589).", "The isomer shift is against InSb, from the density at the nucleus by a straight line that is fitted to the measured shifts of 16 sites. In our tests that line put InSb itself at +0.47 mm/s, and not at zero. How well it ranks similar crystals hasn't been tested.", "Spin–orbit coupling is left out, which can move the gradients at and beside Sb. In our tests it moved some heavy elements' by next to nothing, and Bi's in Bi₂Se₃ by over half.", "The gradients are those of the magnetic state, whose order, uneven filling of the orbitals or slight distortion can give a site a gradient or an asymmetry that the structure's symmetry forbids.", "The remaining notes are on the crystal's structure and ground state.", "r²SCAN can give a metal moments that are too large, or that the real one lacks, and can choose the wrong order."], "caution": "The crystal's structure or ground state is in some doubt; see the notes after the results.", "values": {"sites": {"Sb": {"isomer_shift_mm_per_s": 8.4, "quadrupole_coupling_mm_per_s": -3.35, "Vzz_1e21_V_per_m2": 7.64, "asymmetry": 0.22, "Vzz_axis": "towards a neighbouring O", "contact_hyperfine_field_T": null}}}, "structure": {"cell": {"a": 9.94, "b": 5.798, "c": 5.677, "beta": 123.47}, "sites": [["Ca", "2a", 0, 0, 0], ["Ca", "4i", 0.2466, 0, 0.7049], ["Sb", "2d", 0, 0.5, 0.5], ["O", "4i", 0.2771, 0, 0.1406], ["O", "8j", 0.0739, 0.2636, 0.3474]], "relaxed_in": "r²SCAN", "starting_structure": "a calculated one from the Alexandria database"}, "ground_state": {"method": "r²SCAN", "program": "dft", "energy_above_hull_meV_per_atom": 81, "magnetic_order": "ferromagnetic"}, "notes_on_the_results": {"notes": ["At Sb the calculation gives a contact hyperfine field of −8.8 T, counted as positive along the crystal's net spin moment.", "By Löwdin's projections, Sb's valence shell holds 0.96 s and 1.79 p electrons, of which the p orbital along the axis of Vzz holds 0.59 electrons, and the two across it 0.60 each on average. These counts move charge from anions to cations, so they compare only between sites with like neighbours, and to about 0.03 electron. In our tests an imbalance of under 0.2 electron followed the gradient poorly. In a few test crystals an s electron was worth about −19 mm/s of shift, and a p electron +1.", "The remaining notes are on the crystal's structure and ground state.", "Another structure of this formula, one from Alexandria in space group R-3, lies 26 meV per atom below the crystal.", "The crystal's carriers and moments are those of holes in its anions' p bands. A functional without exact exchange spreads such holes too far, and so can a hybrid on the same symmetric structure. A real crystal would probably trap them, on single anions or in bonds between two, and not be a magnetic metal."]}, "run_times": {"this_property": ["r²SCAN single point with electric field gradients, 2 runs (10 atoms, spin-polarised): 37 s (11×11×11 k-mesh) and 80 s (2,940 k-points) on 16 vCPUs (AMD EPYC).", "r²SCAN single point (10 atoms, 750 k-points, spin-polarised): 22 s on 16 vCPUs (AMD EPYC).", "Together these used 37 vCPU-minutes."]}}